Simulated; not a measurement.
{"title": "Selective deposition: a molecule's loss from a full layer of SiMe₃(NMe₂) [(dimethylamino)trimethylsilane] on amorphous Al₂O₃ with 7.2 OH per nm², by H₂ [hydrogen]", "notation": "A star marks what is bound to the surface. Where an atom or a bond is called the face's, it may be the layer's.", "scope": "Only a few sorts of loss were searched, and “the by-product” is whatever leaves the layer. No other isomer of what leaves was searched.", "series": [{"series": "Selective deposition: a molecule's loss from a layer of SiMe₃(NMe₂) [(dimethylamino)trimethylsilane] on each surface, by H₂ [hydrogen]", "what_changes": "the surface"}, {"series": "Selective deposition: a molecule's loss from a layer of each inhibitor on amorphous Al₂O₃ with 7.2 OH per nm², by H₂ [hydrogen]", "what_changes": "the inhibitor"}, {"series": "Selective deposition: a molecule's loss from a layer of SiMe₃(NMe₂) [(dimethylamino)trimethylsilane] on amorphous Al₂O₃ with 7.2 OH per nm², by each co-reactant", "what_changes": "the co-reactant"}], "method": {"slab": "The slab was cut from a glass that the learned potential PET-MAD-S 1.6 quenched from the melt, and that r²SCAN+rVV10 relaxed to zero stress. Its lower part is held, and carries three split water molecules. That potential placed the water, and annealed the slab, and r²SCAN+rVV10 then chose among several forms. It carries a layer of SiC₃H₉ from SiMe₃(NMe₂), held by Si–O bonds, in place of some of the face's H (SiMe₃(NMe₂) + H* → SiC₃H₉* + C₂H₇N), with 3 in the cell, or 2.7 per nm². Learned potentials proposed that packing, and it's full by our own criterion. For each sort of loss up to three molecules were tried, from the half that the potential finds better held (or the nearest pairs, for a disulfide), and the easiest is given. A weaker one may go sooner, and the last ones later. For this record DFT relaxed all but the 52 held atoms of the slab's 147 (Al₃₆Si₃C₉H₃₈O₆₁), in a periodic cell of 10.36 by 10.70 Å at 90° (1.11 nm²) that is 30 Å high.", "dft": "Plane-wave PAW DFT, with a cutoff of 540 eV (around which the plane waves fade out), the Γ point alone, Gaussian smearing of 0.01 eV and a dipole correction. Each gas is one molecule in a box, at the same cutoff. Structures were converged on r²SCAN+rVV10's own forces, to 0.03 eV/Å unless a doubt says otherwise, by our optimiser, in which a learned potential only chooses the next point. Each energy is then a single point with a search for lower electronic states, magnetic ones included. The values in HSE06-D3(BJ), optB88-vdW, rev-vdW-DF2 and ωB97M-V are such single points on r²SCAN+rVV10's structures, and not those methods' own minima or saddles.", "search_for_poses": "The bound state is the lowest unreacted one that the searches for reactions met, so only places near the reacting sites were tried.", "search_for_reactions": "The sorts of reaction were chosen by rule, from the molecule's groups and the face's sites. Each was searched with the potential PET-MAD (PET-MAD-S 1.6, learned from r²SCAN without spin), with D3(BJ) added, from many docked starts at a few sites of each kind, by climbing from half-made bonds and by driving them. DFT followed the likeliest paths of the likeliest sorts, going by their tops and by how firmly their products are held. A product is its own path's, and a lower one may lie at another site. A saddle has a negative curvature in DFT, and was followed down on both sides. No barrier was searched for between the gas, the bound state and a path's own start. A lower path, or another reaction altogether, may exist.", "warnings": "The optimiser's points go through the program's interface for dynamics, which can warn of a trajectory's energy whenever the search jumps to an unrelated structure. A real change of electronic state at a given structure shows against its single point, and is then listed as a doubt.", "states": "All of these are r²SCAN+rVV10's, unless a key names another method. An atom's number is its place in the cell, and a bonded neighbour is any atom within about 1.3 times the sum of the covalent radii, which at a saddle can be a mere contact. Energies count from the surface before the step, with any arriving gas far away. An imaginary wavenumber is from DFT's curvature along a direction that the optimiser's model gave, so its size is a lower limit. A slab's gap and edges are those of the whole thin slab at its k-points, surface states and underside included, so they aren't the material's own. Where a molecule has no bound empty level, its LUMO is a state of its box. The dipole is the whole cell's, and is positive where its positive end is on top. Lists of vibrations hold the other atoms still, and so can give a smaller imaginary one. Positions are those of the molecule and the atoms that hold it, with the vacuum along +z."}, "known_errors": ["This method's transition states missed our check against measurements: r²SCAN+rVV10 put 18 of 19, mostly of small molecules on silicon and metals, lower against the gas than experiments do, and was off by 0.38 eV on average (76% of their mean size, or 3.7 decades in a rate at 250 °C), and rev-vdW-DF2 by 0.30 eV (59%). A second check judged r²SCAN+rVV10's mean errors by pass marks that we fixed beforehand. Its measurements are mostly of small molecules, and its desorptions mostly of weakly bound ones, near 200 K. The 55 free-energy barriers to desorption from metals were 22% off, mostly too high, which passes, but is no better than guessing one value for all (rev-vdW-DF2 was 30% off, mostly too low, and misses). Without Au and Ag r²SCAN+rVV10's error is 32%, which would miss. The 31 on bare oxides and graphite were 18% off, which passes (rev-vdW-DF2 was 29% off, and misses). The 20 prefactors of desorption were 1.5 decades off, mostly too high, which only just passes, but is no better than guessing one value for all. The 16 free-energy barriers to a first reaction on metals were 26% off, mostly too low, which misses (rev-vdW-DF2 was 26% off, mostly too low, and misses). The 14 free-energy barriers to a layer's decomposition on metals were 51% off, mostly too high, which misses, and is no better than guessing one value for all (rev-vdW-DF2 was 50% off, and misses). The worst was four times too high, in a perfect layer that left its fragments no free site, and 3 more layers gave no value. The 10 chances that a precursor reacts at a collision were 4.2 decades off, too high in 8, which misses, and is no better than guessing one value for all (rev-vdW-DF2 was 4.0 decades off, too high in 8, and misses). About half of those references are our estimates from the dose that saturates a face, whereas the calculation is for its best site. The 12 chances that H₂ or CH₄ reacts at a collision with a metal were 1.6 decades off, too high in 12, which passes (rev-vdW-DF2 was 1.0 decades off, too high in 10, and passes). The 43 full layers' densities were 27% off, which misses. On metals the outcome was right for 42 of 43 molecules that react on heating, and 18 of 27 that leave whole, which misses. Another 5 of its slowest cases hadn't ended. No rate was checked for a precursor of Mo, Ru or Hf, on a native oxide, or for any precursor on a layer.", "Outside the rates, energies are electronic ones, extrapolated to no smearing, with no zero-point, thermal or entropy terms and no spin–orbit coupling. They hold for this slab and coverage, and the slab's size wasn't varied for this case.", "The layer is one small, perfect patch, and its neighbours' rearranging adds noise to every energy. A molecule beside a gap, a step or an earlier loss may go much sooner. One that has made further bonds to the face or to its neighbours, which this layer leaves out, may go much later.", "These are calculated steps on ideal slabs, and no forecast of whether or where a film grows, even where the methods agree. A rule that we built on such steps called 22 of 50 published cases of selective deposition rightly (44%), where always saying “no selectivity” gets 25.", "The Al₂O₃ slab isn't in its lowest form. The values here count from the slab as it was prepared, unless they say otherwise."], "doubts": ["This is one patch of 1.1 nm² of one glass, whose sites differ from each other and from other patches'."], "binding": {"value": {"quantity": "adsorption energy, which is negative where it binds. With its sign turned it's the barrier to desorption, if none lies in the way of adsorption", "eV": {"r²SCAN+rVV10": -0.11, "HSE06-D3(BJ)": -0.14, "optB88-vdW": -0.17, "rev-vdW-DF2": -0.13, "ωB97M-V": -0.13}, "agreement": "The slab's 5 methods with dispersion agree on the sign, and span 0.06 eV, or 55% of r²SCAN+rVV10's value."}, "held_by": "no bond or hydrogen bond, going by distances", "shortest_distances_Å": {"its H to the face's H": 2.19}, "states": {"the surface alone": {"bonded_neighbours_Å": {"H101": "O100 0.96"}, "bader_charges_e": {"H101": 0.61}, "gap_eV": {"r²SCAN+rVV10": 4.08, "HSE06-D3(BJ)": 4.97}, "band_edges_from_the_vacuum_eV": {"r²SCAN+rVV10": {"highest_filled": -6.45, "lowest_empty": -2.38}, "HSE06-D3(BJ)": {"highest_filled": -7.12, "lowest_empty": -2.15}}, "dipole_e_Å": -0.4}, "the free molecule": {"bonded_neighbours_Å": {"H148": "H149 0.74", "H149": "H148 0.74"}, "bader_charges_e": {"H148": 0.0, "H149": 0.0}, "homo_lumo_gap_eV": {"r²SCAN+rVV10": 10.91, "HSE06-D3(BJ)": 11.49}}, "the bound molecule": {"bonded_neighbours_Å": {"H101": "O100 0.96", "H148": "H149 0.75", "H149": "H148 0.75"}, "bader_charges_e": {"H101": 0.61, "H148": 0.0, "H149": 0.0, "sum over the atoms from the gas": 0.0}, "gap_eV": {"r²SCAN+rVV10": 4.09, "HSE06-D3(BJ)": 4.98}, "dipole_e_Å": -0.39}}, "vibrations": {"method": "r²SCAN+rVV10, harmonic, with imaginary wavenumbers written as negative", "moving_atoms": "H2", "zero_point_energy_less_the_reactants_eV": 0.04, "wavenumbers_per_cm": [4359, 382, 175, 130, 93, -105]}, "positions_Å": "O100 7.59 1.62 16.28; H101 6.96 1.91 16.93; H148 5.65 3.40 17.92; H149 5.15 2.92 17.65"}, "reactions": [{"sort": "the group's replacement by the co-reactant", "equation": "C₃H₉OSi* + H₂ → C₃H₁₀OSi + H*", "reacting_bonds": {"where_the_path's_search_began": "at an Al atom bonded to four O, for the first molecule that was tried", "bonds_to_form": ["H149–O103", "H148–Al84"], "bonds_to_break": ["H148–H149"], "bonds_free_to_break_or_stay": ["O103–Al84"]}, "outcome": "One saddle was found on the path.", "values": [{"quantity": "barrier, from the bound molecule to the highest saddle", "eV": {"r²SCAN+rVV10": 2.01, "HSE06-D3(BJ)": 2.01, "optB88-vdW": 2.14, "rev-vdW-DF2": 2.0, "ωB97M-V": 2.18}, "agreement": "The slab's 5 methods with dispersion span 0.18 eV, or 9% of r²SCAN+rVV10's value."}, {"quantity": "energy of the highest saddle, from the reactants apart", "eV": {"r²SCAN+rVV10": 1.91, "HSE06-D3(BJ)": 1.87, "optB88-vdW": 1.98, "rev-vdW-DF2": 1.88, "ωB97M-V": 2.05}, "agreement": "The slab's 5 methods with dispersion agree on the sign, and span 0.18 eV, or 9% of r²SCAN+rVV10's value."}, {"quantity": "reaction energy with all the products on the surface, from the reactants apart", "eV": {"r²SCAN+rVV10": 1.63, "HSE06-D3(BJ)": 1.54, "optB88-vdW": 1.62, "rev-vdW-DF2": 1.54, "ωB97M-V": 1.6}, "agreement": "The slab's 5 methods with dispersion agree on the sign, and span 0.09 eV, or 6% of r²SCAN+rVV10's value."}, {"quantity": "reaction energy with the by-product in the gas, from the reactants apart", "eV": {"r²SCAN+rVV10": 2.01, "HSE06-D3(BJ)": 1.99, "optB88-vdW": 2.13, "rev-vdW-DF2": 1.84, "ωB97M-V": 2.03}, "agreement": "The slab's 5 methods with dispersion agree on the sign, and span 0.29 eV, or 14% of r²SCAN+rVV10's value."}, {"quantity": "desorption energy of the by-product, which includes the surface's relaxation afterwards, with no barrier searched for", "eV": {"r²SCAN+rVV10": 0.38, "HSE06-D3(BJ)": 0.45, "optB88-vdW": 0.51, "rev-vdW-DF2": 0.3, "ωB97M-V": 0.43}, "agreement": "The slab's 5 methods with dispersion agree on the sign, and span 0.21 eV, or 55% of r²SCAN+rVV10's value."}], "states": [{"state": "the path's start", "is": "a minimum", "energy_eV": -0.07, "lengths_Å": {"H149–O103": 4.67, "H148–Al84": 4.79, "H148–H149": 0.75, "O103–Al84": 1.72}}, {"state": "the saddle", "is": "a saddle", "energy_eV": 1.91, "lengths_Å": {"H149–O103": 1.13, "H148–Al84": 1.84, "H148–H149": 1.11, "O103–Al84": 1.9}, "angles_deg": {"H148–H149–O103": 144, "Al84–O103–H149": 71, "H149–H148–Al84": 74, "O103–Al84–H148": 70}, "imaginary_wavenumber_per_cm": 593, "bonded_neighbours_Å": {"Al84": "O77 1.78, O87 1.82, O100 1.84, O103 1.90, H148 1.84, H149 1.88", "O103": "H149 1.13, Si135 1.69, Al84 1.90", "H148": "Al84 1.84", "H149": "O103 1.13, Al84 1.88"}, "bader_charges_e": {"Al84": 2.57, "O103": -1.55, "H148": -0.59, "H149": 0.48}, "gap_eV": {"r²SCAN+rVV10": 4.32, "HSE06-D3(BJ)": 5.22}, "dipole_e_Å": -0.18}, {"state": "the path's end", "is": "a minimum", "energy_eV": 1.63, "lengths_Å": {"H149–O103": 0.97, "H148–Al84": 1.62, "H148–H149": 2.55, "O103–Al84": 2.25}, "bonded_neighbours_Å": {"Al84": "H148 1.62, O77 1.80, O87 1.84, O100 1.85, O103 2.25", "O103": "H149 0.97, Si135 1.70, Al84 2.25", "H148": "Al84 1.62", "H149": "O103 0.97"}, "bader_charges_e": {"Al84": 2.53, "O103": -1.48, "H148": -0.74, "H149": 0.6}, "gap_eV": {"r²SCAN+rVV10": 4.37, "HSE06-D3(BJ)": 5.28}, "dipole_e_Å": -0.03}, {"state": "the surface after the step", "is": "a minimum", "lengths_Å": {"H148–Al84": 1.6}, "bonded_neighbours_Å": {"Al84": "H148 1.60, O77 1.75, O87 1.82, O100 1.82", "H148": "Al84 1.60"}, "bader_charges_e": {"Al84": 2.51, "H148": -0.76}, "gap_eV": {"r²SCAN+rVV10": 4.06, "HSE06-D3(BJ)": 4.95}, "band_edges_from_the_vacuum_eV": {"r²SCAN+rVV10": {"highest_filled": -6.47, "lowest_empty": -2.41}, "HSE06-D3(BJ)": {"highest_filled": -7.15, "lowest_empty": -2.19}}, "dipole_e_Å": -0.43}, {"state": "the leaving gas", "is": "a molecule of SiC₃H₁₀O", "lengths_Å": {"H149–O103": 0.96}, "bonded_neighbours_Å": {"O103": "H149 0.96, Si135 1.66", "H149": "O103 0.96"}, "bader_charges_e": {"O103": -1.43, "H149": 0.58}, "homo_lumo_gap_eV": {"r²SCAN+rVV10": 6.59, "HSE06-D3(BJ)": 6.98}}], "vibrations_at_its_top": {"method": "r²SCAN+rVV10, harmonic, with imaginary wavenumbers written as negative", "moving_atoms": "C3H11AlOSi", "zero_point_energy_less_the_reactants_eV": 0.11, "wavenumbers_per_cm": [3118, 3115, 3109, 3097, 3093, 3089, 3019, 3018, 3010, 1945, 1707, 1467, 1457, 1452, 1447, 1442, 1437, 1277, 1271, 1262, 1236, 923, 883, 867, 861, 801, 774, 761, 712, 694, 688, 675, 603, 544, 493, 428, 330, 315, 268, 250, 228, 226, 209, 178, 157, 141, 106, 91, 69, 51, -545]}, "positions_Å": {"the saddle": "O77 9.36 11.52 15.12; Al84 7.94 10.76 15.86; O87 6.62 10.01 14.84; O100 7.43 12.50 16.13; O103 7.56 10.28 17.66; Si135 8.07 10.62 19.24; C136 9.92 10.46 19.20; H137 10.18 9.45 18.87; H138 10.36 11.18 18.52; H139 10.36 10.60 20.19; C140 7.44 12.32 19.64; H141 7.68 12.60 20.67; H142 6.36 12.37 19.53; H143 7.90 13.05 18.98; C144 7.36 9.33 20.38; H145 6.27 9.31 20.38; H146 7.69 9.52 21.40; H147 7.71 8.33 20.10; H148 8.72 9.15 16.27; H149 8.16 9.45 17.18", "the surface after the step": "O77 9.34 11.54 14.93; Al84 8.03 10.66 15.71; O87 6.61 9.99 14.79; O100 7.55 12.32 16.31; H148 8.39 9.55 16.80"}}, {"sort": "the group's removal with the co-reactant", "equation": "C₃H₉Si* + H₂ → C₃H₁₀Si + H*", "reacting_bonds": {"where_the_path's_search_began": "with its hydrogen going to an O atom bonded to one Al and one Si, for the second molecule that was tried", "bonds_to_form": ["Si109–H148", "H149–O105"], "bonds_to_break": ["H148–H149", "Si109–O105"]}, "outcome": "One saddle was found on the path. The product has a lower form, which a learned potential found and DFT relaxed, and the way to it wasn't calculated.", "values": [{"quantity": "barrier, from the bound molecule to the highest saddle", "eV": {"r²SCAN+rVV10": 2.38, "HSE06-D3(BJ)": 2.35, "optB88-vdW": 2.48, "rev-vdW-DF2": 2.38, "ωB97M-V": 2.43}, "agreement": "The slab's 5 methods with dispersion span 0.13 eV, or 5% of r²SCAN+rVV10's value."}, {"quantity": "energy of the highest saddle, from the reactants apart", "eV": {"r²SCAN+rVV10": 2.27, "HSE06-D3(BJ)": 2.21, "optB88-vdW": 2.31, "rev-vdW-DF2": 2.26, "ωB97M-V": 2.31}, "agreement": "The slab's 5 methods with dispersion agree on the sign, and span 0.10 eV, or 4% of r²SCAN+rVV10's value."}, {"quantity": "reaction energy with all the products on the surface, from the reactants apart", "eV": {"r²SCAN+rVV10": 1.1, "HSE06-D3(BJ)": 1.02, "optB88-vdW": 1.09, "rev-vdW-DF2": 1.06, "ωB97M-V": 1.07}, "agreement": "The slab's 5 methods with dispersion agree on the sign, and span 0.08 eV, or 7% of r²SCAN+rVV10's value."}, {"quantity": "reaction energy with the by-product in the gas, from the reactants apart", "eV": {"r²SCAN+rVV10": 1.61, "HSE06-D3(BJ)": 1.62, "optB88-vdW": 1.76, "rev-vdW-DF2": 1.51, "ωB97M-V": 1.66}, "agreement": "The slab's 5 methods with dispersion agree on the sign, and span 0.25 eV, or 16% of r²SCAN+rVV10's value."}, {"quantity": "the same, with the product in its settled form", "eV": {"r²SCAN+rVV10": 1.47, "HSE06-D3(BJ)": 1.46, "optB88-vdW": 1.59, "rev-vdW-DF2": 1.34, "ωB97M-V": 1.51}, "agreement": "The slab's 5 methods with dispersion agree on the sign, and span 0.25 eV, or 17% of r²SCAN+rVV10's value."}, {"quantity": "desorption energy of the by-product, which includes the surface's relaxation afterwards, with no barrier searched for", "eV": {"r²SCAN+rVV10": 0.51, "HSE06-D3(BJ)": 0.6, "optB88-vdW": 0.67, "rev-vdW-DF2": 0.45, "ωB97M-V": 0.6}, "agreement": "The slab's 5 methods with dispersion agree on the sign, and span 0.22 eV, or 43% of r²SCAN+rVV10's value."}], "states": [{"state": "the saddle", "is": "a saddle", "energy_eV": 2.27, "lengths_Å": {"Si109–H148": 1.81, "H149–O105": 1.04, "H148–H149": 1.31, "Si109–O105": 1.82}, "angles_deg": {"H149–H148–Si109": 76, "O105–Si109–H148": 72, "H148–H149–O105": 130, "Si109–O105–H149": 82}, "imaginary_wavenumber_per_cm": 468, "bonded_neighbours_Å": {"O105": "H149 1.04, Al75 1.79, Si109 1.82", "Si109": "H148 1.81, O105 1.82, C110 1.88, C114 1.88, C118 1.92", "H148": "Si109 1.81", "H149": "O105 1.04"}, "bader_charges_e": {"O105": -1.55, "Si109": 2.97, "H148": -0.64, "H149": 0.55}, "gap_eV": {"r²SCAN+rVV10": 2.63, "HSE06-D3(BJ)": 3.31}, "dipole_e_Å": -0.61}, {"state": "the path's end", "is": "a minimum", "energy_eV": 1.1, "lengths_Å": {"Si109–H148": 1.5, "H149–O105": 0.95, "H148–H149": 2.38, "Si109–O105": 3.33}, "bonded_neighbours_Å": {"O105": "H149 0.95, Al75 1.72", "Si109": "H148 1.50, C118 1.87, C114 1.87, C110 1.88", "H148": "Si109 1.50", "H149": "O105 0.95"}, "bader_charges_e": {"O105": -1.44, "Si109": 2.9, "H148": -0.72, "H149": 0.57}, "gap_eV": {"r²SCAN+rVV10": 4.35, "HSE06-D3(BJ)": 5.29}, "dipole_e_Å": -0.36}, {"state": "the surface after the step", "is": "a minimum", "lengths_Å": {"H149–O105": 0.95}, "bonded_neighbours_Å": {"O105": "H149 0.95, Al75 1.72", "H149": "O105 0.95"}, "bader_charges_e": {"O105": -1.43, "H149": 0.57}, "gap_eV": {"r²SCAN+rVV10": 4.35, "HSE06-D3(BJ)": 5.28}, "band_edges_from_the_vacuum_eV": {"r²SCAN+rVV10": {"highest_filled": -6.58, "lowest_empty": -2.23}, "HSE06-D3(BJ)": {"highest_filled": -7.29, "lowest_empty": -2.01}}, "dipole_e_Å": -0.31}, {"state": "the settled product", "bonded_neighbours_Å": {"O105": "H149 0.96, Al75 1.73", "H149": "O105 0.96"}, "bader_charges_e": {"O105": -1.43, "H149": 0.57}, "gap_eV": {"r²SCAN+rVV10": 4.35, "HSE06-D3(BJ)": 5.26}, "dipole_e_Å": -0.34}]}], "rates": {"about": "Rates are by transition-state theory, from each named method's energies on r²SCAN+rVV10's structures, with a value for each temperature. The spread is the range of the methods' logarithms. rev-vdW-DF2 and optB88-vdW are close kin, so their agreement shows little. Gases are ideal, with their translation, rigid rotation, symmetry number and spin. Calculated vibrations are r²SCAN+rVV10's harmonic ones, of the whole molecule and of the surface's light atoms that it engages. A small imaginary one counts as real, and any under 50 cm⁻¹ is raised to that. Estimated vibrations come from a rule of ours, which turns a gas's rigid motions into soft vibrations and is fitted to calculated ones, so their prefactors are only typical ones. On 919 calculated states, most of them outside that fit, it misses the free energy's thermal part by 12% on average (about 13-fold in a rate at 280 °C), and by far more with bulky ligands, so it's shifted to match a like calculated state where there is one. Every site is taken to cover 0.2 nm², to match the calculated one, to ignore its neighbours and to trap each molecule that strikes it while it's empty. Desorption follows from that by detailed balance. “At once” marks a constant over kT/h, about 10¹³ s⁻¹, where this theory fails and no spread is given. A reaction's rate is how fast an unreacted site is converted for good, if that were its only reaction. A layer's group that leaves as a molecule counts as lost only once it's in the gas. The rate includes the wait for a molecule, so it can't exceed the collisions, and methods that all reach that limit may still differ on the barrier. Tunnelling, other conformers and a weakly bound molecule's free gliding are left out, so the spread isn't the whole error. These are single steps on an ideal face, and not rates of growth.", "celsius": [150, 250, 350, 450], "gas_pressure_Pa": 10, "log10_collisions_with_a_site_per_second": [5.3, 5.2, 5.2, 5.1], "the_whole_molecule": {"vibrations": "calculated", "entropy_of_adsorption_J_per_mol_K_at_250_C_and_1_bar": -69, "desorption": {"log10_prefactor_per_second_at_250_C": 12.6, "arrhenius_activation_energy_eV_at_250_C": {"r²SCAN+rVV10": 0.01, "rev-vdW-DF2": 0.03, "optB88-vdW": 0.07, "HSE06-D3(BJ)": 0.05, "ωB97M-V": 0.03}, "log10_rate_constant_per_second": {"r²SCAN+rVV10": [12.4, 12.4, 12.5, 12.4], "rev-vdW-DF2": [12.2, 12.3, 12.3, 12.3], "optB88-vdW": [11.7, 11.9, 12.0, 12.0], "HSE06-D3(BJ)": [12.0, 12.1, 12.2, 12.2], "ωB97M-V": [12.1, 12.2, 12.3, 12.3], "spread": [0.7, 0.5, 0.5, 0.4]}}, "log10_share_of_sites_taken_if_it_did_not_react": {"r²SCAN+rVV10": [-7.1, -7.2, -7.3, -7.3], "rev-vdW-DF2": [-6.9, -7.0, -7.1, -7.2], "optB88-vdW": [-6.4, -6.7, -6.8, -6.9], "HSE06-D3(BJ)": [-6.7, -6.9, -7.0, -7.1], "ωB97M-V": [-6.9, -7.0, -7.1, -7.2], "spread": [0.7, 0.5, 0.5, 0.4]}}, "reactions": [{"equation": "C₃H₉OSi* + H₂ → C₃H₁₀OSi + H*", "vibrations": "calculated", "over_its_transition_state_from_the_bound_molecule": {"log10_prefactor_per_second_at_250_C": 10.2, "arrhenius_activation_energy_eV_at_250_C": {"r²SCAN+rVV10": 1.98, "rev-vdW-DF2": 1.98, "optB88-vdW": 2.12, "HSE06-D3(BJ)": 1.98, "ωB97M-V": 2.15}, "log10_rate_constant_per_second": {"r²SCAN+rVV10": [-13.4, -8.9, -5.8, -3.6], "rev-vdW-DF2": [-13.3, -8.8, -5.8, -3.6], "optB88-vdW": [-15.0, -10.2, -6.9, -4.6], "HSE06-D3(BJ)": [-13.4, -8.8, -5.8, -3.6], "ωB97M-V": [-15.4, -10.5, -7.2, -4.8], "spread": [2.1, 1.7, 1.4, 1.2]}}, "log10_reverse_rate_constant_per_second": {"r²SCAN+rVV10": [10.5, 10.9, 11.1, 11.3], "rev-vdW-DF2": [9.7, 10.3, 10.6, 10.9], "optB88-vdW": [9.5, 10.1, 10.5, 10.8], "HSE06-D3(BJ)": [9.9, 10.4, 10.7, 11.0], "ωB97M-V": [8.4, 9.2, 9.8, 10.1], "spread": [2.1, 1.7, 1.3, 1.2]}, "desorption_of_its_by_product": "at once", "log10_chance_that_a_colliding_molecule_reacts_before_it_leaves": {"r²SCAN+rVV10": [-25.8, -21.4, -18.3, -16.1], "rev-vdW-DF2": [-25.5, -21.1, -18.1, -15.9], "optB88-vdW": [-26.7, -22.0, -18.9, -16.6], "HSE06-D3(BJ)": [-25.4, -21.0, -18.0, -15.8], "ωB97M-V": [-27.5, -22.7, -19.5, -17.1], "spread": [2.1, 1.7, 1.5, 1.3]}, "log10_rate_per_site_per_second_if_it_were_the_only_reaction": {"r²SCAN+rVV10": [-20.6, -16.1, -13.1, -11.0], "rev-vdW-DF2": [-20.2, -15.9, -12.9, -10.7], "optB88-vdW": [-21.4, -16.8, -13.7, -11.5], "HSE06-D3(BJ)": [-20.1, -15.8, -12.8, -10.7], "ωB97M-V": [-22.3, -17.5, -14.3, -12.0], "spread": [2.2, 1.7, 1.5, 1.3]}}, {"equation": "C₃H₉Si* + H₂ → C₃H₁₀Si + H*", "vibrations": "calculated and estimated", "over_its_transition_state_from_the_bound_molecule": {"log10_prefactor_per_second_at_250_C": 10.2, "log10_rate_constant_per_second": {"r²SCAN+rVV10": [-18.4, -13.0, -9.2, -6.6], "rev-vdW-DF2": [-18.5, -13.0, -9.3, -6.6], "optB88-vdW": [-19.6, -13.9, -10.0, -7.2], "HSE06-D3(BJ)": [-18.1, -12.7, -9.0, -6.4], "ωB97M-V": [-19.1, -13.5, -9.7, -7.0], "spread": [1.5, 1.2, 1.0, 0.8]}}, "log10_rate_per_site_per_second_if_it_were_the_only_reaction": {"r²SCAN+rVV10": [-25.6, -20.2, -16.5, -13.9], "rev-vdW-DF2": [-25.4, -20.0, -16.4, -13.8], "optB88-vdW": [-26.0, -20.5, -16.8, -14.1], "HSE06-D3(BJ)": [-24.8, -19.6, -16.0, -13.4], "ωB97M-V": [-26.0, -20.5, -16.8, -14.1], "spread": [1.2, 0.9, 0.8, 0.7]}}]}, "run_times": ["r²SCAN+rVV10 relaxation, with the learned potential PET-MAD choosing the steps, 10 runs (134 to 149 atoms): 55 to 128 s each on 16 vCPUs (AMD EPYC, Intel Xeon).", "r²SCAN+rVV10 single point, with a search for lower electronic states, 16 runs (134 to 149 atoms): 40 to 75 s each on 16 vCPUs (AMD EPYC, Intel Xeon).", "r²SCAN+rVV10 relaxation of a molecule in the DFT code, with the learned potential PET-MAD choosing the steps, 3 runs (2 to 15 atoms): 13 to 27 s each on 8 vCPUs (AMD EPYC).", "r²SCAN+rVV10 single point of a molecule in the DFT code, with a search for lower electronic states, 3 runs (2 to 15 atoms): 18 to 39 s each on 8 vCPUs (AMD EPYC).", "search for the step's paths with the learned potential PET-MAD and D3(BJ), 2 runs (149 atoms): 2,603 to 5,468 s each on 32 vCPUs (AMD EPYC).", "r²SCAN+rVV10 search for saddles and their ends in the DFT code, with the learned potential PET-MAD choosing the steps, 2 runs (149 atoms): 874 to 1,409 s each on 16 vCPUs (AMD EPYC).", "anneals by molecular dynamics, and relaxations with a learned potential, and not DFT, 2 runs (134 to 135 atoms): 56 to 79 s each on one shared H100.", "rev-vdW-DF2 single point of a molecule in the DFT code, with a search for lower electronic states, 3 runs (2 to 15 atoms): 10 to 35 s each on 8 vCPUs (AMD EPYC).", "optB88-vdW single point of a molecule in the DFT code, with a search for lower electronic states, 3 runs (2 to 15 atoms): 10 to 45 s each on 8 vCPUs (AMD EPYC).", "HSE06-D3(BJ) single point of a molecule in the DFT code, with a search for lower electronic states, 3 runs (2 to 15 atoms): 9 to 33 s each on 8 vCPUs (AMD EPYC).", "ωB97M-V single point of a molecule in the DFT code, with a search for lower electronic states, 3 runs (2 to 15 atoms): 25 to 89 s each on 8 vCPUs (AMD EPYC).", "rev-vdW-DF2 single point, with a search for lower electronic states, 2 runs (135 to 147 atoms): 45 to 46 s each on 16 vCPUs (AMD EPYC).", "optB88-vdW single point, with a search for lower electronic states, 2 runs (135 to 147 atoms): 35 to 44 s each on 16 vCPUs (AMD EPYC).", "HSE06-D3(BJ) single point, with a search for lower electronic states, 2 runs (135 to 147 atoms): 17 to 21 s each on one H200.", "ωB97M-V single point, with a search for lower electronic states, 2 runs (135 to 147 atoms): 21 to 24 s each on one H200.", "rev-vdW-DF2 single points on 4 structures in the DFT code, with a search for lower electronic states, 2 runs (149 atoms): 180 to 208 s each on 16 vCPUs (AMD EPYC).", "optB88-vdW single points on 4 structures in the DFT code, with a search for lower electronic states, 2 runs (149 atoms): 180 to 208 s each on 16 vCPUs (AMD EPYC).", "HSE06-D3(BJ) single points on 4 structures in the DFT code, with a search for lower electronic states, 2 runs (149 atoms): 47 to 64 s each on one H200.", "ωB97M-V single points on 4 structures in the DFT code, with a search for lower electronic states, 2 runs (149 atoms): 100 to 135 s each on one H200.", "r²SCAN+rVV10 force constants by finite differences in the DFT code, 9 runs (134 to 149 atoms): 59 to 817 s each on 16 vCPUs (AMD EPYC).", "r²SCAN+rVV10 force constants by finite differences in the DFT code, 2 runs (2 to 15 atoms): 25 to 637 s each on 8 vCPUs (AMD EPYC)."]}